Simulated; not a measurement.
{"formula": "CaMnN2", "space_group": "Pnma", "property": "plasma frequency and Fermi velocity", "method": {"name": "r²SCAN", "program": "The DFT code and BoltzTraP2 26.3.1", "known_error": "In our tests on 28 metals, its plasma frequencies missed the measured ones by 13% in the median and were mostly too high, most of all in the magnets Fe and FeSn, at 1.7 and 2.6 times the measured."}, "notes": ["BoltzTraP2 interpolated the bands from 460 irreducible k-points. The sums over the Fermi surface are at 300 K, without spin–orbit coupling. The plasma frequency is Drude's, unscreened. All electrons are taken to have one mean free path λ, which isn't calculated. Correlations that make electrons heavier are left out.", "These are the figures of the magnetic order that is given, and can change much with that order.", "The remaining notes are on the crystal's structure and ground state.", "r²SCAN can give a metal moments that are too large, or that the real one lacks, and can choose the wrong order."], "caution": "The crystal's structure or ground state is in some doubt; see the notes after the results.", "values": {"plasma_frequency_eV": 2.13, "rms_fermi_velocity_1e5_m_per_s": 2.82, "resistivity_times_mean_free_path_1e-16_ohm_m2": 32.7, "lowest_plasma_frequency_eV": 0.49, "highest_plasma_frequency_eV": 3.42, "resistivity_times_mean_free_path_along_best_axis_1e-16_ohm_m2": 14.0, "resistivity_times_mean_free_path_along_worst_axis_1e-16_ohm_m2": 404}, "structure": {"cell": {"a": 5.586, "b": 3.202, "c": 11.373}, "sites": [["Ca", "4c", 0.0604, 0.25, 0.1605], ["Mn", "4c", 0.38, 0.25, 0.9401], ["N", "4c", 0.2133, 0.25, 0.5182], ["N", "4c", 0.2693, 0.25, 0.8025]], "relaxed_in": "r²SCAN", "starting_structure": "a calculated one from the Alexandria database"}, "ground_state": {"method": "r²SCAN", "program": "dft", "energy_above_hull_meV_per_atom": 104, "magnetic_order": "antiferromagnetic"}, "notes_on_the_results": {"notes": ["The plasma frequency is 3.42 eV along b, 1.32 along a and 0.49 along c, with a root mean square of 2.13. On their own k-mesh, these sums have 0.28 states per eV and atom at the Fermi level.", "The resistivity times λ is 14.0 × 10⁻¹⁶ Ω m² along b, 56.1 along a and 404 along c, with a harmonic mean of 32.7.", "The remaining notes are on the crystal's structure and ground state.", "Another structure of this formula, one built by analogy with a form of MgMnN₂, in space group R-3m, lies 86 meV per atom below the crystal.", "Without a U, r²SCAN may turn an insulating nitride with moments into a metal: in our tests HSE06 opened a gap of over 0.3 eV in 12 of 40 such metals."]}, "run_times": {"this_property": ["r²SCAN single point with band energies, 5 runs (16 atoms, 462 k-points, spin-polarised): from 47 s (bands at 78 k-points) to 84 s (bands at 320 k-points) on 16 vCPUs (AMD EPYC), summing to 5.8 min.", "BoltzTraP2, band interpolation and Boltzmann transport, 3 runs (16 atoms, 10 bands): from 3 s (78 irreducible k-points) to 4 s (460 irreducible k-points) on 4 vCPUs (Intel Xeon), summing to 10 s.", "Together these used 93 vCPU-minutes."]}}